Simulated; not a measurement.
{"formula": "Ra2Ca2Sb2O", "space_group": "I4/mmm", "property": "refractive index and optical absorption", "method": {"name": "r²SCAN+rVV10 by independent particles, moved to HSE06's gap, without excitons, local fields, phonons or spin–orbit coupling", "program": "dft", "known_error": "In our tests on 54 crystals with direct gaps over 1.2 eV, it missed the refractive index measured below the gap by 3% on average, while Abbe numbers were about a quarter too high, and absorption near the edge was often only half the measured."}, "notes": ["If p, d or f levels of Sb form a band edge, spin–orbit coupling mixes them, which can shrink the spread between polarisations.", "The onsets share the error of HSE06's gap. In our tests on 150 semiconductors to which it gave 1 to 4 eV, HSE06 missed the measured gap by 0.3 eV on average, and was up to about 1 eV too narrow in ionic ones.", "Coordinates of k are in the reciprocal axes of the conventional cell.", "The remaining notes are on the crystal's structure and ground state.", "Nearly all the compounds of Ra from which the hull is built are copies of like elements' compounds, so a missing competing phase is likelier than usual.", "Without spin–orbit coupling, a narrow gap in r²SCAN+rVV10 of a compound of Sb, Te, Hg or Tl can be too wide as well as too narrow.", "With spin–orbit coupling a gap in r²SCAN+rVV10 is usually too narrow, so it needn't be nearer the real one than the gap without."], "caution": "Some of these results are doubtful; see the notes after them.", "values": {"refractive_index_at_long_wavelengths": 2.82, "electronic_permittivity": 7.92, "refractive_index_at_589_nm": 3.14, "refractive_index_at_589_nm_by_polarisation": {"across c": 3.1, "along c": 3.21}, "birefringence_at_long_wavelengths": 0.178, "birefringence_at_589_nm": 0.105, "abbe_number": null, "onset_of_direct_absorption_at_1_per_μm_eV": 1.03, "onset_above_band_gap_eV": 0.02, "onset_of_direct_absorption_at_10_per_μm_eV": 2.56, "direct_absorption_at_589_nm_per_μm": 5.9, "efficiency_of_an_ideal_solar_cell_0.5_μm_thick_by_direct_absorption_percent": 30.0}, "structure": {"cell": {"a": 4.946, "c": 18.036}, "sites": [["Ra", "4e", 0, 0, 0.1659], ["Ca", "4c", 0, 0.5, 0], ["Sb", "4e", 0, 0, 0.3773], ["O", "2a", 0, 0, 0]], "relaxed_in": "r²SCAN+rVV10", "starting_structure": "a guess, made by putting other elements into another crystal's structure, with its cell estimated from like compounds, by learned potentials and a fit to DFT's volumes"}, "ground_state": {"method": "r²SCAN+rVV10", "program": "dft", "energy_above_hull_meV_per_atom": 0, "magnetic_order": "none"}, "notes_on_the_results": {"notes": ["Every transition is moved up by 0.26 eV, which makes the least direct gap 1.00 eV, as in HSE06. That is also its band gap.", "The transition across r²SCAN+rVV10's least direct gap, at the zone-boundary point k = (0, 0, 1), is allowed: its Kane energy 2|p|²/m is 2.60 eV, as a mean over polarisations (3.9 across c and 0.00 along c). That is summed over the 2 transitions within about 0.03 eV of the lowest.", "Some polarisation reaches 1 per μm at 1.01 eV, and at 1.95 eV all of them do, a spread of 0.94 eV. By axis, it is first reached at 1.01 eV across c and 1.95 eV along c.", "Up to 8 eV, the mean ε₂, smoothed by 0.1 eV, has peaks of 10 at 3.0 eV, 7.6 at 3.9 eV and 9.6 at 5.3 eV.", "Light of 589 nm lies above the direct gap, so the index there is the real part of a complex one, which we haven't tested and which can change fast with the wavelength. The mean index rises by 0.7984 from 656 to 486 nm, for an Abbe number of 2.7, which doesn't count, since the crystal absorbs at or near those wavelengths.", "Sunlight (AM1.5G) offers 48.0 mA/cm² above the band gap of 1.00 eV, of which a film 500 nm thick on a mirror, with no reflection at its front, absorbs 45.7. With only the radiative loss of a perfect absorber with that gap, a film's efficiency would be 30.0%.", "Spin–orbit coupling, which is left out, narrows the least direct gap by 0.29 eV, and may move the onsets by as much. The absorption at 589 nm could then be much stronger."]}, "run_times": {"this_property": ["HSE06 single point (7 atoms, 64 k-points): 12 s on 16 vCPUs (Intel Xeon).", "r²SCAN+rVV10 single point with independent-particle optics, 2 runs (7 atoms, 147 k-points): 38 s (1 k-point for the optics, 32 empty bands) and 2.4 min (59 empty bands, k·p interpolation between the k-points) on 4 vCPUs (Intel Xeon).", "Together these used 15 vCPU-minutes."]}}